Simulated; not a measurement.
{"material": "I4/mcm TiSb₂(110) on Im-3m Mo(110)", "family": "joints between two conductors", "design": {"substrate": "Mo", "film": "TiSb2", "fit": 1}, "method": "One abrupt interface between two stoichiometric slabs in vacuum, at 0 K, with the film strained to the substrate. Indices are on the axes of each space group's standard setting. Each crystal was relaxed beforehand in r²SCAN+rVV10 in VASP. The learned potential PET-MAD ranked its faces and endings, and with D3 chose the arrangement, and but for magnetic metals and some other magnets set the film's thinning and inner displacements and each slab's far face, which DFT holds as they are. r²SCAN+rVV10 in our DFT code (PAW, 480 eV, dipole correction) relaxed up to 6 Å on each side of the interface, and the same atoms of each slab alone, for up to three pairs of endings. The values are those of the pair with the highest work of separation less the cost of its two cuts, which is the potential's less what the bare slabs gain in DFT.", "check_against_measurements": {"summary": "The works were compared with published values for 30 pairs. The 6 pairs of solid elements, whose values rest on estimated surface energies, were 0.27 J/m² off (root mean square), but the 24 of a metal on a carbide, nitride or boride, mostly measured as liquid drops and then raised by 28% (the median by which the solid metals' calculated surface energies exceed their liquids' measured surface tensions), were 1.3 J/m² too high on average, and their differences hardly beat predicting none (1.15 against 1.26 J/m²). The work functions of 41 faces, nearly all of elements, were 0.31 eV off, and 0.11 eV too low on average. Works between other compounds, and the distance, are unchecked. About a fifth of the library was added after this comparison: most of its magnets, ordered alloys and semimetals, every crystal of over 24 atoms, and those with Pr, Nd or a noble gas.", "properties": {"work of separation": {"bar": "missed, with an error in a change of 1.18 J/m², against a bar of 0.45 and 1.44 for predicting no change", "least_change_taken_as_resolved": "1.45 J/m²"}, "contact potential": {"bar": "missed, with an error in a change of 0.41 eV, against a bar of 0.30 and 0.82 for predicting no change", "least_change_taken_as_resolved": "0.45 eV"}}}, "warnings": ["Nothing tests how far the two crystals would react in time, or whether this interface could be grown. Other faces, endings or oxygen contents can give very different values."], "substrate": {"formula": "Mo", "space_group": "Im-3m", "lattice_lengths_A": [3.149, 3.149, 3.149], "face": "(110)", "cells_in_the_ending": 1, "outer_planes_before_relaxing": "Mo, Mo at 2.2 Å", "bare_work_function_eV": 4.7}, "film": {"formula": "TiSb2", "space_group": "I4/mcm", "lattice_lengths_A": [6.677, 6.677, 5.785], "face": "(110)", "cells_in_the_ending": 1, "outer_planes_before_relaxing": "Sb, Ti₂ at 0.9 Å, Sb at 1.9 Å", "on_the_relaxed_bare_face": "each element's outermost atom lies at a depth of 0.0 Å for Sb and 1.1 Å for Ti", "note": "The lattice lengths are the unstrained crystal's, and the bare levels the strained film's.", "bare_work_function_eV": 4.82}, "fit": "2 cells of TiSb₂(110) on 8 of Mo(110), with [1-1-1] along [1-1-1], in 56.1 Å² and 84 atoms; the film is strained by +4.9% and −2.2% in the plane and −0.7% along its normal", "values": {"work_of_separation_J_per_m2": 3.36, "shortest_distance_across_A": 2.61, "contact_potential_eV": 0.12}, "standard_errors": {}, "definitions": {"work_of_separation_J_per_m2": "The energy to part the interface into two relaxed slabs, with the film still strained.", "shortest_distance_across_A": "The shortest distance between an atom of the substrate and one of the film.", "contact_potential_eV": "The film's work function less the substrate's, on the bare faces that join."}, "search": ["the learned potential PET-MAD, with D3's dispersion, relaxed 32 placings of 2 pairs of endings, and has a work of separation of 3.64 J/m² for this one", "TiSb₂ ends, before relaxing and in one cell of its face, in Sb, Ti₂ at 0.9 Å, Sb at 1.9 Å"], "other_endings": ["in the same DFT with TiSb₂ ending in Sb₂, Sb at 1.4 Å, Ti₂ at 2.4 Å, which ranks 0.50 J/m² behind: contact potential +0.31 eV and work of separation 2.88 J/m², with a bare work function of 5.01 eV for TiSb₂ and Sb–Mo nearest across (its joined cell's furthest atom, of Sb, moved 0.39 Å)"], "bonding": "shortest distance across 2.61 Å (Sb–Mo, the film's atom first); contacts within 1.17 times their covalent radii and 0.7 Å of both atoms' shortest: Sb–Mo 14.3 per nm² at 2.61–3.09 Å, Ti–Mo 21.4 per nm² at 2.78–3.31 Å", "structure": {"cell_A": [[-5.454, 0.0, 0.0], [0.909, -10.284, 0.0], [0.0, 0.0, 38.4]], "symbols": "Mo Mo Mo Mo Mo Mo Mo Mo Mo Mo Mo Mo Mo Mo Mo Mo Mo Mo Mo Mo Mo Mo Mo Mo Mo Mo Mo Mo Mo Mo Mo Mo Mo Mo Mo Mo Mo Mo Mo Mo Mo Mo Mo Mo Mo Mo Mo Mo Sb Sb Sb Ti Ti Sb Sb Sb Sb Ti Ti Sb Sb Sb Sb Ti Ti Sb Sb Sb Sb Ti Ti Sb Sb Sb Sb Ti Ti Sb Sb Sb Sb Ti Ti Sb", "substrate_atoms": 48, "positions_from_the_learned_potential_A": [[-1.82, -6.42, 6.57], [-2.73, -7.71, 8.69], [-1.82, -6.43, 10.91], [-2.73, -7.71, 13.13], [-1.84, -6.44, 15.37], [-2.77, -7.67, 17.63], [-2.73, -3.85, 6.57], [-3.64, -5.14, 8.69], [-2.73, -3.86, 10.91], [-3.64, -5.15, 13.13], [-2.7, -3.87, 15.37], [-3.6, -5.18, 17.63], [-3.64, -1.28, 6.57], [-4.54, -2.57, 8.69], [-3.64, -1.29, 10.91], [-4.54, -2.58, 13.12], [-3.64, -1.29, 15.3], [-4.46, -2.51, 17.43], [-4.55, -6.42, 6.57], [-0.0, -7.71, 8.69], [-4.54, -6.43, 10.91], [-0.0, -7.71, 13.13], [-4.53, -6.42, 15.37], [-0.01, -7.68, 17.54], [-0.0, -3.85, 6.57], [-0.91, -5.14, 8.69], [0.0, -3.86, 10.91], [-0.91, -5.15, 13.13], [0.02, -3.87, 15.36], [-0.91, -5.17, 17.54], [-0.91, -1.28, 6.57], [-1.82, -2.57, 8.69], [-0.91, -1.29, 10.91], [-1.81, -2.58, 13.13], [-0.91, -1.29, 15.35], [-1.78, -2.56, 17.6], [-0.91, -9.0, 6.57], [-2.73, -0.0, 8.69], [-0.91, -9.0, 10.91], [-1.83, -10.28, 13.12], [-0.93, -8.99, 15.36], [-2.81, -0.07, 17.43], [-3.64, -9.0, 6.57], [-0.0, -0.0, 8.69], [-3.64, -9.0, 10.91], [0.9, -10.28, 13.13], [-3.66, -8.99, 15.37], [-0.04, -0.01, 17.6], [-0.29, -8.22, 31.83], [-2.89, -9.78, 31.83], [-3.16, -6.45, 30.57], [-0.44, -6.43, 29.52], [-4.31, -9.01, 29.44], [-1.59, -9.0, 28.64], [-1.98, -5.67, 27.18], [-4.38, -7.19, 27.17], [-1.58, -9.01, 25.76], [-4.31, -9.0, 24.85], [-0.45, -6.43, 24.81], [-3.18, -6.43, 23.87], [-0.35, -8.19, 22.56], [-2.76, -9.78, 22.51], [-3.17, -6.43, 20.82], [-0.44, -6.43, 20.12], [-3.92, -9.03, 20.0], [-1.17, -9.08, 19.59], [-3.47, -3.08, 31.83], [-0.62, -4.64, 31.83], [-0.89, -1.3, 30.57], [-3.62, -1.29, 29.52], [-2.04, -3.87, 29.44], [-4.77, -3.85, 28.64], [-5.16, -0.53, 27.18], [-2.11, -2.05, 27.17], [-4.76, -3.86, 25.76], [-2.04, -3.86, 24.85], [-3.63, -1.29, 24.81], [-0.9, -1.29, 23.88], [-3.6, -3.08, 22.51], [-0.54, -4.67, 22.56], [-0.91, -1.28, 20.86], [-3.64, -1.29, 20.01], [-2.45, -3.83, 19.99], [0.25, -3.77, 19.59]], "relaxed_positions_A": [[-1.82, -6.42, 6.57], [-2.73, -7.71, 8.69], [-1.82, -6.43, 10.91], [-2.73, -7.71, 13.14], [-1.83, -6.44, 15.37], [-2.76, -7.66, 17.62], [-2.73, -3.85, 6.57], [-3.64, -5.14, 8.69], [-2.73, -3.86, 10.91], [-3.63, -5.14, 13.14], [-2.71, -3.87, 15.38], [-3.61, -5.19, 17.62], [-3.64, -1.28, 6.57], [-4.54, -2.57, 8.69], [-3.64, -1.29, 10.91], [-4.54, -2.58, 13.13], [-3.64, -1.29, 15.3], [-4.47, -2.5, 17.42], [-4.55, -6.42, 6.57], [0.0, -7.71, 8.69], [-4.54, -6.43, 10.91], [0.0, -7.71, 13.14], [-4.53, -6.42, 15.37], [-0.02, -7.7, 17.54], [-0.0, -3.85, 6.57], [-0.91, -5.14, 8.69], [0.0, -3.86, 10.91], [-0.91, -5.15, 13.14], [0.01, -3.87, 15.35], [-0.89, -5.16, 17.54], [-0.91, -1.28, 6.57], [-1.82, -2.57, 8.69], [-0.91, -1.29, 10.91], [-1.81, -2.57, 13.14], [-0.91, -1.29, 15.35], [-1.77, -2.56, 17.63], [-0.91, -9.0, 6.57], [-2.73, -0.0, 8.69], [-0.91, -9.0, 10.91], [-1.82, -10.27, 13.13], [-0.92, -8.98, 15.35], [-2.81, -0.07, 17.42], [-3.64, -9.0, 6.57], [0.0, -0.0, 8.69], [-3.64, -9.0, 10.91], [0.9, -10.28, 13.14], [-3.66, -8.99, 15.38], [-0.05, -0.02, 17.63], [-0.28, -8.22, 31.88], [-2.88, -9.78, 31.89], [-3.16, -6.45, 30.63], [-0.43, -6.43, 29.57], [-4.31, -9.01, 29.49], [-1.58, -9.0, 28.69], [-1.97, -5.68, 27.23], [-4.38, -7.2, 27.23], [-1.58, -9.01, 25.81], [-4.31, -9.0, 24.91], [-0.45, -6.44, 24.86], [-3.17, -6.43, 23.92], [-0.34, -8.22, 22.59], [-2.75, -9.78, 22.57], [-3.17, -6.43, 20.8], [-0.44, -6.43, 20.14], [-3.96, -9.05, 20.04], [-1.2, -9.09, 19.6], [-3.46, -3.08, 31.88], [-0.61, -4.64, 31.89], [-0.88, -1.31, 30.63], [-3.62, -1.29, 29.57], [-2.04, -3.87, 29.49], [-4.76, -3.86, 28.69], [-5.15, -0.53, 27.23], [-2.1, -2.05, 27.23], [-4.76, -3.87, 25.81], [-2.03, -3.86, 24.91], [-3.63, -1.29, 24.86], [-0.9, -1.29, 23.94], [-3.6, -3.08, 22.57], [-0.55, -4.66, 22.6], [-0.91, -1.28, 21.0], [-3.64, -1.29, 20.06], [-2.41, -3.81, 20.03], [0.28, -3.76, 19.6]], "largest_force_eV_per_A": 0.051}, "run_times": ["structure search with the learned potential PET-MAD and D3 (84 atoms): 120 s on 16 vCPUs (Intel Xeon).", "r²SCAN+rVV10 relaxation of a slab in our DFT code, 5 runs (36 to 84 atoms): 38 to 207 s each on 16 vCPUs (AMD EPYC).", "r²SCAN+rVV10 single point of a slab in our DFT code, 5 runs (36 to 84 atoms): 19 to 169 s each on 16 vCPUs (AMD EPYC)."]}